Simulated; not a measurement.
{"formula": "IrAuZn2", "space_group": "P4/mmm", "property": "Mössbauer parameters", "of": {"nucleus": "193Ir"}, "method": {"name": "r²SCAN", "program": "dft", "known_error": "These runs use's own PAW data, which differ from the ground state's."}, "notes": ["Spin–orbit coupling is left out, which can move the gradients at and beside Ir and Au. In our tests it moved some heavy elements' by next to nothing, and Bi's in Bi₂Se₃ by over half."], "caution": "Some of these results are doubtful; see the notes after them.", "structure": {"cell": {"a": 3.143, "c": 5.858}, "sites": [["Ir", "1a", 0, 0, 0], ["Au", "1b", 0, 0, 0.5], ["Zn", "2h", 0.5, 0.5, 0.2332]], "relaxed_in": "r²SCAN", "starting_structure": "a calculated one from the Alexandria database"}, "values": {"sites": {"Ir": {"isomer_shift_mm_per_s": -1.37, "quadrupole_splitting_mm_per_s": 0.03}}}, "ground_state": {"method": "r²SCAN", "program": "dft", "energy_above_hull_meV_per_atom": 3, "magnetic_order": "none"}, "notes_on_the_results": {"notes": ["The parameters are for atoms at rest. Velocities are for the γ ray of 73 keV. The splitting has the sign of eQVzz, for the ground level's tabulated quadrupole moment Q of +751 mb (Stone, IAEA, INDC(NDS)-0833, 2021).", "At Ir, a coarser mesh of k-points changes the quadrupole splitting by 0.02 mm/s.", "So its gradient, in 10²¹ V/m², isn't given as a value: Vzz = +0.20 along c and η = 0.", "By Löwdin's projections in the DFT code, Ir's d orbitals hold 8.53 electrons, and dxy + dx²−y² − (dxz + dyz)/2 − dz² is −0.03, with z along the axis of Vzz. These counts move charge from anions to cations, so they compare only between sites with like neighbours, and to about 0.03 electron. A positive imbalance makes Vzz more positive, but uneven p orbitals, which aren't counted, often outweigh it.", "The isomer shift is against Ir metal, from the density at the nucleus by a straight line that is fitted to the measured shifts of 7 sites. So few sites make the known error itself unsure, and five of them are complex ions, which we calculated in salts of our own choice.", "The remaining notes are on the crystal's structure and ground state.", "The crystal's relaxation began in space group Pmmm with 4 atoms in the primitive cell, and ended within 0.03 Å of the higher symmetry of space group P4/mmm."]}, "run_times": {"this_property": ["r²SCAN single point with electric field gradients (4 atoms, 16,848 k-points): 2.2 min on 4 vCPUs (Intel Xeon).", "r²SCAN single point with electric field gradients on a coarser k-mesh as a check (4 atoms, 6,480 k-points): 28 s on 4 vCPUs (Intel Xeon).", "r²SCAN single point (4 atoms, 3,600 k-points): 25 s on 4 vCPUs (Intel Xeon).", "Together these used 12 vCPU-minutes."]}}